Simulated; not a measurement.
{"material": "amorphous Ca₃₆Al₃₃Si₃₁ oxide", "family": "silicate glasses and oxynitrides", "design": {"base": "Al", "second": "Si", "second_percent": 31, "third": "Ca", "third_percent": 36, "fourth": null, "fourth_percent": 0, "nitrogen": 0}, "nominal_atomic_percent": {"Al": 13.33, "Ca": 14.55, "O": 59.6, "Si": 12.53}, "method": "One cell of this glass, which learned potentials quenched from the melt and DFT then relaxed. One cell's values scatter about the glass's. Springs kept the hot anions from pairing. So fast a quench leaves more disorder than a real glass has, and the composition may really crystallise or unmix. VASP then calculated the cells in r²SCAN+rVV10 at one k-point, without spin. A learned potential proposes how the ions follow a strain or a field, and directions in which it slides are pinned. That can leave one cell's modulus a fifth too high. The moduli are Voigt's averages, an upper bound. Neighbours are counted within 1.32 times the cation's usual distance to its three nearest anions, and their means are over the cations. The mean bond length averages each kind of bond's median. The formation energy is from the elements' crystals and molecules, with no correction. The electrons' responses are plain r²SCAN's. The spectrum is of independent electrons on a finer mesh, with the empty bands raised by HSE06's shift. Tauc's line is fitted where α is 30,000 to 200,000 per cm, and no gap is given where it ends well below the cells' lowest transitions. The index is at 633 nm, from ε∞ in a finite field, with that spectrum's dispersion.", "check_against_measurements": {"summary": "Against measurements on dense films and bulk glasses of oxides and oxynitrides, this method's mean error, and its root-mean-square error in a change, were: density 1% low and 5% (45 cases); Young's modulus 18% low and 21% (29 cases); index 1% high and 3% (34 cases); dielectric constant κ 3% low and 37% (76 cases); Tauc gap 13% low and 23% (31 cases, and 1 with no value). Over amorphous materials of all sorts, they were 1% high and 2% for 50 bond lengths, and 1% high and 13% for 53 coordination numbers. No formation energy or thermal conductivity was compared.", "properties": {"density": {"bar": "met", "least_change_taken_as_resolved": "12%"}, "Young's modulus": {"bar": "missed, with an error in a change of 21% (23% among films), against a bar of 11% and 64% for predicting no change", "least_change_taken_as_resolved": "26%"}, "refractive index": {"bar": "missed, with an error in a change of 4.1% among films, against a bar of 3.5% and 19% for predicting no change", "least_change_taken_as_resolved": "7%"}, "dielectric constant κ": {"bar": "missed, with an error in a change of 37% (45% among films), against a bar of 15% and 90% for predicting no change", "least_change_taken_as_resolved": "45%"}, "Tauc gap": {"bar": "missed, with an error in a change of 23%, against a bar of 9% and 39% for predicting no change", "least_change_taken_as_resolved": "26%"}, "mean bond length": {"bar": "missed, with an error in a change of 2.7% among films, against a bar of 2% and 22% for predicting no change", "least_change_taken_as_resolved": "4%"}, "mean coordination number": {"bar": "missed, with an error in a change of 13% (15% among films), against a bar of 10% and 69% for predicting no change", "least_change_taken_as_resolved": "17%"}}}, "atoms_in_the_cell": {"Al": 12, "Ca": 15, "O": 59, "Si": 13}, "density_g_per_cm3": 2.949, "youngs_modulus_gpa": 95.12, "mean_coordination": 4.925, "mean_bond_length_angstrom": 2.042, "formation_energy_ev_per_atom": -3.202, "bulk_modulus_gpa": 56.513, "shear_modulus_gpa": 39.001, "failures": [], "structure_from_the_learned_potential": {"cubic_cell_side_angstrom": 10.845, "positions_angstrom": {"Al": [[7.082, 4.06, 3.464], [5.841, 0.307, 10.737], [5.115, 8.665, 7.774], [0.698, 7.74, 0.11], [8.654, 7.706, 9.995], [10.811, 0.413, 4.879], [8.373, 9.916, 1.06], [1.808, 6.004, 6.345], [10.587, 8.994, 2.801], [1.947, 6.945, 3.643], [0.731, 1.344, 7.738], [4.314, 5.048, 2.124]], "Ca": [[4.992, 5.904, 5.512], [8.315, 3.527, 6.433], [0.092, 10.585, 10.408], [3.302, 3.352, 7.654], [8.548, 5.285, 0.857], [5.361, 6.389, 10.0], [6.25, 0.903, 3.053], [2.971, 0.03, 6.042], [9.071, 6.514, 4.344], [2.633, 10.388, 2.148], [1.405, 4.63, 1.022], [3.108, 3.418, 4.149], [10.553, 5.734, 8.441], [6.577, 7.734, 2.155], [0.496, 8.545, 5.886]], "O": [[7.648, 2.726, 2.246], [5.247, 4.381, 0.467], [10.378, 5.12, 2.269], [9.193, 0.611, 1.268], [7.3, 7.003, 10.842], [0.498, 9.071, 1.211], [2.939, 4.72, 6.007], [4.465, 10.419, 3.837], [4.142, 2.024, 5.763], [0.055, 6.262, 6.279], [2.0, 6.449, 8.094], [10.112, 6.779, 10.563], [9.468, 10.069, 4.937], [1.592, 1.68, 4.707], [3.356, 3.422, 1.699], [10.274, 2.559, 2.524], [7.745, 5.745, 6.123], [8.589, 7.102, 8.341], [0.714, 10.257, 3.632], [2.388, 1.15, 8.33], [5.23, 1.633, 1.005], [6.025, 7.138, 7.496], [8.965, 9.36, 10.359], [9.176, 3.859, 8.475], [3.948, 7.961, 8.886], [2.069, 0.719, 0.151], [0.225, 7.532, 3.684], [6.308, 9.704, 8.407], [5.554, 3.933, 6.878], [6.646, 10.208, 1.19], [8.835, 4.157, 4.227], [4.605, 6.669, 1.393], [0.586, 0.095, 6.542], [2.239, 9.027, 7.217], [3.863, 9.091, 0.673], [7.462, 5.689, 2.749], [0.947, 2.968, 6.984], [3.639, 2.674, 9.983], [0.506, 4.004, 9.911], [8.256, 10.765, 7.162], [5.633, 7.887, 4.223], [10.476, 1.573, 9.079], [9.993, 1.994, 5.335], [2.745, 8.171, 2.722], [0.593, 4.032, 4.432], [1.212, 8.562, 9.498], [9.176, 3.017, 0.144], [2.153, 6.817, 0.529], [5.255, 4.443, 3.507], [8.832, 8.832, 2.39], [6.819, 10.216, 4.863], [6.273, 1.437, 7.196], [8.107, 8.27, 6.08], [7.131, 0.903, 9.642], [4.715, 9.363, 6.231], [4.427, 0.203, 9.698], [2.699, 5.474, 2.951], [2.456, 7.203, 5.269], [6.664, 2.652, 4.827]], "Si": [[5.332, 9.371, 4.731], [8.139, 9.887, 5.792], [10.184, 3.968, 3.355], [0.591, 2.733, 5.424], [7.607, 7.028, 7.059], [9.013, 2.173, 1.54], [4.441, 2.976, 0.547], [3.348, 7.741, 1.287], [6.978, 0.303, 8.156], [5.636, 2.509, 6.123], [10.064, 3.093, 9.571], [2.36, 8.035, 8.444], [3.089, 1.056, 9.817]]}}, "structure_relaxed_by_dft": {"cubic_cell_side_angstrom": 10.795, "positions_angstrom": {"Al": [[7.048, 4.061, 3.462], [5.797, 0.226, 10.701], [5.084, 8.64, 7.785], [0.655, 7.695, 0.107], [8.582, 7.667, 9.916], [10.784, 0.433, 4.844], [8.34, 9.845, 1.082], [1.81, 5.964, 6.312], [10.555, 8.955, 2.803], [1.954, 6.911, 3.622], [0.716, 1.347, 7.692], [4.309, 5.013, 2.113]], "Ca": [[4.964, 5.905, 5.481], [8.274, 3.573, 6.404], [0.08, 10.537, 10.359], [3.3, 3.36, 7.642], [8.45, 5.243, 0.82], [5.336, 6.259, 9.883], [6.208, 0.931, 3.069], [2.971, 0.041, 6.006], [8.959, 6.566, 4.235], [2.645, 10.35, 2.144], [1.401, 4.596, 1.02], [3.113, 3.391, 4.13], [10.516, 5.706, 8.406], [6.484, 7.721, 2.092], [0.504, 8.509, 5.87]], "O": [[7.601, 2.72, 2.251], [5.281, 4.313, 0.488], [10.307, 5.139, 2.22], [9.153, 0.59, 1.312], [7.22, 6.961, 10.743], [0.495, 9.031, 1.205], [2.935, 4.682, 5.97], [4.429, 10.396, 3.84], [4.125, 2.026, 5.752], [0.06, 6.228, 6.262], [2.024, 6.39, 8.064], [10.027, 6.737, 10.503], [9.44, 10.036, 4.89], [1.579, 1.695, 4.684], [3.357, 3.382, 1.695], [10.234, 2.582, 2.507], [7.645, 5.745, 6.021], [8.549, 7.052, 8.267], [0.751, 10.21, 3.617], [2.372, 1.157, 8.278], [5.181, 1.552, 1.021], [5.971, 7.099, 7.469], [8.916, 9.308, 10.318], [9.107, 3.867, 8.452], [3.929, 7.917, 8.899], [2.063, 0.703, 0.144], [0.24, 7.492, 3.676], [6.343, 9.61, 8.413], [5.544, 3.91, 6.919], [6.614, 10.108, 1.214], [8.787, 4.184, 4.201], [4.573, 6.604, 1.33], [0.589, 0.089, 6.507], [2.268, 8.977, 7.186], [3.903, 9.067, 0.678], [7.393, 5.683, 2.707], [0.924, 2.984, 6.962], [3.652, 2.641, 9.934], [0.513, 3.956, 9.866], [8.247, 10.728, 7.144], [5.615, 7.869, 4.2], [10.395, 1.55, 9.024], [9.935, 2.009, 5.301], [2.752, 8.127, 2.689], [0.598, 4.06, 4.397], [1.163, 8.509, 9.433], [9.112, 2.983, 0.142], [2.131, 6.794, 0.495], [5.236, 4.423, 3.512], [8.803, 8.749, 2.4], [6.795, 10.213, 4.831], [6.219, 1.384, 7.192], [8.046, 8.259, 6.039], [7.1, 0.884, 9.648], [4.73, 9.355, 6.236], [4.413, 0.165, 9.61], [2.694, 5.442, 2.926], [2.478, 7.165, 5.247], [6.646, 2.657, 4.839]], "Si": [[5.317, 9.352, 4.723], [8.115, 9.872, 5.759], [10.135, 4.002, 3.328], [0.58, 2.764, 5.395], [7.547, 7.007, 6.999], [8.966, 2.159, 1.547], [4.446, 2.922, 0.555], [3.341, 7.706, 1.243], [6.969, 0.287, 8.155], [5.621, 2.492, 6.138], [9.999, 3.07, 9.527], [2.351, 7.984, 8.421], [3.082, 1.032, 9.754]]}}, "run_times": ["melt and quench on the learned potential PET-MAD-S 1.6 (with VASP's single points, to correct its pressure), 6 runs (99 to 104 atoms): 4,645 to 6,736 s each on 4 vCPUs (AMD EPYC).", "r²SCAN+rVV10 relaxation in VASP, 6 runs (99 to 104 atoms): 375 to 4,905 s each on 16 vCPUs (AMD EPYC, Intel Xeon).", "r²SCAN response to a field in VASP, 4 runs (104 atoms): 718 to 2,121 s each on 16 vCPUs (AMD EPYC, Intel Xeon).", "r²SCAN+rVV10 force constants in VASP, 4 runs (104 atoms): 505 to 817 s each on 16 vCPUs (AMD EPYC, Intel Xeon).", "r²SCAN+rVV10 elastic constants in VASP, 6 runs (99 to 104 atoms): 692 to 1,188 s each on 16 vCPUs (AMD EPYC, Intel Xeon).", "HSE06 levels in VASP, 4 runs (104 atoms): 125 to 239 s each on 16 vCPUs (AMD EPYC, Intel Xeon).", "r²SCAN optical spectrum in VASP, 4 runs (104 atoms): 528 to 834 s each on 16 vCPUs (AMD EPYC)."]}